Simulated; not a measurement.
{"formula": "YFeGa2", "space_group": "Cmmm", "property": "orbital make-up of the electronic states", "method": {"name": "r²SCAN, with Löwdin's projections of the states", "program": "our DFT code", "known_error": "In our tests on 61 crystals, our DFT code and VASP agreed within 0.05 eV on a centre and 1 point on a share nine times in ten, but another choice of orbitals often changes a share by 10 to 60% of itself, and typically moves a centre by 0.1 eV, or by 0.3 for an early metal's d and 0.7 for a metal's p."}, "notes": ["Our DFT code projects the states on free atoms' orbitals, made orthogonal by Löwdin's method, and our own script averages over energy, so counts and shares are approximate.", "A shell's centre is the mean energy of the middle 80% of its filled states, over all its element's atoms, and its marks are the means around their 10% and 90% points. Its count includes its share of the bonds, so a formally empty shell has one too.", "Energies are from the Fermi level, and states are counted down to −12 eV, or −17 for Y 4d, Ga 4s and Ga 4p. A shell may have gaps between its marks, so its centre is a mean and needn't be a level. Weight in a distant band can pull a mark far out, and the centre too.", "Densities of states are of both spins, and are converged to about 5%, except beside narrow peaks and in dips. Those at the Fermi level are averaged over about 0.1 eV, so beside a steep edge they take in its tail.", "The rest of the states lies in shells that aren't named, such as most elements' outer s, or in no orbital, as between the atoms. Most metals' empty p shells aren't projected on, so their neighbours' counts and shares take in part of that weight.", "The d shell of Y is wide enough to take in part of the neighbours' states, so its weight in the filled states and at the Fermi level can be too high.", "The remaining notes are on the crystal's structure and ground state.", "r²SCAN puts the magnetic metals Cr, Fe and Co too low in energy beside many of their compounds, so one that has been made can seem unstable, most of all where that element is among its competing phases.", "r²SCAN can give a metal moments that are too large, or that the real one lacks, and can choose the wrong order."], "structure": {"cell": {"a": 4.116, "b": 17.557, "c": 4.138}, "sites": [["Y", "4i", 0, 0.3545, 0], ["Fe", "4j", 0, 0.0738, 0.5], ["Ga", "2a", 0, 0, 0], ["Ga", "2c", 0.5, 0, 0.5], ["Ga", "4j", 0, 0.2109, 0.5]], "relaxed_in": "r²SCAN", "starting_structure": "a calculated one from the Open Quantum Materials Database"}, "values": {"filled_shells": {"Y 4d": {"electrons_per_atom": 2.0, "centre_eV": -2.13, "lower_mark_eV": -6.5, "upper_mark_eV": -0.4}, "Fe 3d": {"electrons_per_atom": 6.7, "centre_eV": -2.47, "lower_mark_eV": -4.1, "upper_mark_eV": -0.6}, "Ga 4s": {"electrons_per_atom": 1.1, "centre_eV": -6.73, "lower_mark_eV": -9.1, "upper_mark_eV": -3.1}, "Ga 4p": {"electrons_per_atom": 2.4, "centre_eV": -2.71, "lower_mark_eV": -6.8, "upper_mark_eV": -0.6}}, "states_at_the_fermi_level_per_eV_per_atom": 0.46, "mean_states_per_eV_per_atom_in_ranges_from_the_fermi_level": {"−1.5 to 0 eV": 0.76, "−0.3 to 0 eV": 0.5, "0 to 0.3 eV": 0.48, "0 to 1.5 eV": 0.63}, "shares_at_the_fermi_level_percent": {"Fe 3d": 40, "Y 4d": 27, "Ga 4p": 26, "Ga 4s": 2, "the rest": 5}, "states_at_the_fermi_level_per_eV_per_atom_of_its_element": {"Y 4d": 0.49, "Fe 3d": 0.73, "Ga 4s": 0.019, "Ga 4p": 0.24}}, "ground_state": {"method": "r²SCAN", "program": "our DFT code", "energy_above_hull_meV_per_atom": 142, "magnetic_order": "antiferromagnetic"}, "notes_on_the_results": {"notes": ["Within 1.5 eV of the Fermi level the density of states, per eV and atom and averaged over about 0.1 eV, is highest (1.01) at +0.90 eV. It stays above half of that from +0.58 to +1.48 eV. Within 1.5 eV of the Fermi level it is lowest (0.40) at +0.40 eV."]}, "run_times": {"this_property": ["Our DFT code, r²SCAN single point with density of states (16 atoms, 243 k-points, 1,024-point k-mesh for the density of states, spin-polarised): 3.4 min on 16 vCPUs (Intel Xeon)."]}}